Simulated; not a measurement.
{"formula": "Ba(AsF3)(AsF6)2", "space_group": "P2_12_12_1", "property": "relaxed structure and formation energy", "method": {"name": "r²SCAN", "program": "dft", "known_error": "On oxides and halides in our tests, it missed measured formation enthalpies by 0.07 eV per atom and volumes by 1% on average. Its competing phases and elements may have used any of our builds. Put on one zero, their energies agreed within 0.13 meV per atom in nine of ten, but about one magnetic run in fifty ended in another state."}, "notes": ["DFT took every step of the relaxation. No distortion of lower symmetry was looked for, except any that an order of spins or orbitals brings, so the crystal may be unstable against one.", "The hull is built from a list of measured and predicted phases of these elements, in the same method. Most of those were relaxed by a learned potential and then loosely by DFT, which in a few left the potential's cell as it was.", "A label such as As1 counts that element's sites, in the structure's order.", "The formation energy is relative to bcc Ba, black As (not its usual form) and F₂ molecules.", "The gap of a halide in r²SCAN is typically 25 to 35% too narrow, by our tests."], "caution": "Some of these results are doubtful; see the notes after them.", "values": {"formation_energy_eV_per_atom": -2.65, "energy_above_hull_meV_per_atom": 0, "cohesive_energy_eV_per_atom": 3.9, "band_gap_eV": 6.01, "gap_is_direct": true, "least_direct_gap_eV": 6.01, "density_g_per_cm3": 3.55, "volume_Å3_per_atom": 15.94, "magnetic_order": "none", "dimensions_of_bonding": 3, "is_polar": false, "nearest_neighbours_Å": {"As–F": 1.7, "Ba–F": 2.7}, "neighbours": {"Ba": "10 F at 2.70 to 3.06 Å [2 more F at 3.58 to 3.61 Å]", "As1": "3 F (1 at 1.71 and 2 at 1.76 Å) [AsF₃ trigonal pyramid]", "As2 and As3": "6 F at 1.70 to 1.76 Å [AsF₆ octahedron, angles 86 to 93°]", "F1, F7, F8, F10 and F11": "1 As at 1.70 to 1.74 Å", "F2, F3, F4, F5, F6, F9, F13, F14 and F15": "1 As at 1.74 to 1.76 Å and 1 Ba at 2.70 to 2.92 Å", "F12": "1 As at 1.74 Å and 1 Ba at 3.06 Å"}, "lowest_mixture_of_other_formulas": [{"formula": "Ba(AsF6)2", "space_group": "C2", "share_of_atoms": 0.789, "formation_energy_eV_per_atom": -2.735, "structure_is_by_analogy": true}, {"formula": "AsF3", "space_group": "Pna2_1", "share_of_atoms": 0.21, "formation_energy_eV_per_atom": -2.271, "structure_is_from": "the Materials Project"}], "energy_above_that_mixture_meV_per_atom": -13}, "structure": {"cell": {"a": 11.075, "b": 10.444, "c": 10.471}, "sites": [["Ba", "4a", 0.1056, 0.2658, 0.3724], ["As", "4a", 0.022, 0.717, 0.7313], ["As", "4a", 0.1598, 0.0007, 0.0832], ["As", "4a", 0.1646, 0.4598, 0.0758], ["F", "4a", 0.0134, 0.5534, 0.7338], ["F", "4a", 0.0344, 0.9382, 0.0014], ["F", "4a", 0.0522, 0.5781, 0.0663], ["F", "4a", 0.0776, 0.2344, 0.6395], ["F", "4a", 0.0604, 0.0809, 0.1871], ["F", "4a", 0.0561, 0.348, 0.1252], ["F", "4a", 0.1604, 0.1288, 0.9809], ["F", "4a", 0.1412, 0.4201, 0.9198], ["F", "4a", 0.148, 0.7229, 0.8343], ["F", "4a", 0.2225, 0.6549, 0.5898], ["F", "4a", 0.2209, 0.9401, 0.6705], ["F", "4a", 0.1493, 0.8655, 0.1802], ["F", "4a", 0.1842, 0.4959, 0.2372], ["F", "4a", 0.2285, 0.425, 0.534], ["F", "4a", 0.2416, 0.0816, 0.4816]], "relaxed_in": "r²SCAN", "before_relaxation": {"source": "a guess, made by putting other elements into another crystal's structure, and relaxing or resizing it with learned potentials", "space_group": "P2_12_12_1", "cell": {"a": 10.824, "b": 10.84, "c": 11.574}, "sites": [["Ba", "4a", 0.1126, 0.2486, 0.3782], ["As", "4a", 0.0019, 0.7096, 0.7514], ["As", "4a", 0.1809, 0.0219, 0.0814], ["As", "4a", 0.186, 0.4799, 0.08], ["F", "4a", 0.0162, 0.5553, 0.7807], ["F", "4a", 0.0478, 0.9271, 0.08], ["F", "4a", 0.0507, 0.5715, 0.0713], ["F", "4a", 0.0623, 0.2448, 0.6125], ["F", "4a", 0.1041, 0.1209, 0.1785], ["F", "4a", 0.115, 0.3942, 0.1913], ["F", "4a", 0.1205, 0.1004, 0.9656], ["F", "4a", 0.1249, 0.3835, 0.9783], ["F", "4a", 0.1509, 0.7481, 0.801], ["F", "4a", 0.1814, 0.6081, 0.5898], ["F", "4a", 0.1895, 0.8875, 0.5829], ["F", "4a", 0.2341, 0.936, 0.197], ["F", "4a", 0.2413, 0.5822, 0.1815], ["F", "4a", 0.2472, 0.4294, 0.4699], ["F", "4a", 0.2487, 0.0833, 0.4855]]}}, "notes_on_the_results": {"notes": ["The crystal's relaxation moved far from the starting structure.", "Through its 10 F, Ba shares edges with 2 As, and corners with 6 As. Through its 3 F, As1 shares corners with 2 Ba. Through their 6 F, As2 and As3 each share an edge with 1 Ba, and corners with 2 Ba.", "Started from a learned potential's guess instead, DFT ends with 68 of the 76 atoms over 0.15 Å from the places that are given, by up to 1.44 Å for F, in a cell that is strained by up to 4%. That is 156 meV higher for all 76 atoms together.", "No moments survive from a start with parallel spins.", "The band gap is direct, at Γ."]}, "run_times": {"relaxation_and_ground_state": ["The learned potential PET-MAD, first guess at the structure, which DFT may not use (76 atoms): 31 s on 4 vCPUs (Intel Xeon).", "r²SCAN single point, 4 runs (76 atoms): from 25 s (8 k-points, spin-polarised) to 68 s (3×3×3 k-mesh, spin-polarised) on 16 vCPUs (AMD EPYC), summing to 3.1 min.", "r²SCAN relaxation, 5 runs (76 atoms): from 16 s (8 k-points, 2 steps) to 1.7 min (3×3×3 k-mesh, 10 steps) on 16 vCPUs (AMD EPYC), summing to 3.3 min.", "r²SCAN single point with band energies, 2 runs (76 atoms, 8 k-points): 22 s (bands at 4 k-points) and 90 s (bands at 46 k-points) on 16 vCPUs (AMD EPYC).", "Together these used 2.2 vCPU-hours."]}}